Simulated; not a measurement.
{"formula": "YCuO2", "space_group": "R-3m", "property": "point defect", "of": {"defect": "interstitial H"}, "method": {"name": "HSE06 supercell at one k-point, with the atoms held where r²SCAN left them after a search in PBEsol, and corrected for its size", "program": "VASP 6.6.1, with our DFT code for the band gap and the permittivities, and pydefect 0.10.1 for the correction", "known_error": "Hydrogen's levels were 0.09 eV from measured ones on average in eight semiconductors, though in wide gaps it came out deep where a shallow state is also seen."}, "notes": ["Charges from +1 to −1 were calculated, in a supercell of 64 atoms whose images lie 9.9 Å apart. There, at one mean-value k-point, away from Γ, VASP relaxed eleven defect structures with PBEsol, and then, with r²SCAN, the best at each charge that the defect held. A relaxation stops, often at its first step in the second functional, once it is predicted to gain under 4 meV more in the first or 8 meV in the second, and that gain is counted. One that runs out of steps may have up to 50 meV left. The size correction (after Kumagai and Oba) uses a static permittivity of 7.7 to 11.7 by axis.", "Only its likeliest places were calculated, so a lower one may have been missed. Only the nearest neighbours are listed, so longer bonds may be left out.", "The remaining notes are on the crystal's structure and ground state.", "r²SCAN binds monovalent Cu in oxides too weakly against divalent Cu and the metal, by about 0.1 eV for each Cu atom in our test against measurement. So it makes Cu₂O unstable against CuO and Cu, though the real one is stable.", "r²SCAN puts Cu's and Ag's filled d levels too high, so such a compound's gap is typically 0.8 to 1.5 eV too narrow, and can close."], "caution": "Some of these results are doubtful; see the notes after them.", "structure": {"cell": {"a": 3.533, "c": 17}, "sites": [["Y", "3a", 0, 0, 0], ["Cu", "3b", 0, 0, 0.5], ["O", "6c", 0, 0, 0.3936]], "relaxed_in": "r²SCAN", "starting_structure": "a calculated one from the Materials Project"}, "values": {"host_band_gap_eV": 3.92, "stable_charges": [1, 0, -1], "transition_levels": [{"charges": "+1/0", "above_valence_band_eV": 1.79, "below_conduction_band_eV": 2.12}, {"charges": "0/-1", "above_valence_band_eV": 2.08, "below_conduction_band_eV": 1.83}]}, "ground_state": {"method": "r²SCAN", "program": "our DFT code", "energy_above_hull_meV_per_atom": 21, "magnetic_order": "none"}, "notes_on_the_results": {"notes": ["VASP then ran HSE06 on three of the defect's structures and on the perfect cell, with the atoms held. Those are the states that were stable in r²SCAN or might become so, and the hybrid hasn't tested any other charge. The valence-band top is the perfect cell's highest level, moved by r²SCAN's step from its k-point to the true top, and the gap of 3.9 eV is HSE06's by our DFT code.", "As the Fermi level rises through the gap, the defect's charge goes from +1 to 0, then −1. (+1/0) lies 1.79 eV above the valence-band top and 2.12 eV below the conduction-band bottom. (0/−1) lies 2.08 eV above the valence-band top and 1.83 eV below the conduction-band bottom.", "Counting from the valence-band top, the study from r²SCAN's energies, in the same gap, has (+1/0) at 1.38 eV; (0/−1) at 2.28 eV.", "At a charge of +1, it has 1 O at 1.00 Å. At a charge of 0, with one unpaired electron and 70% of the atoms' spin on three Cu, it has 3 Cu at 1.75 Å. At a charge of −1, it has 3 Cu at 1.74 to 1.78 Å and 1 Y at 2.34 Å.", "HSE06 often makes so wide a gap too narrow, by a few tenths of an eV or, in the widest, by over 2 eV, so levels may lie further from one edge or both than is given, and one just inside the true gap may be missed.", "Another form of this crystal is 1 meV per atom lower, so this one may be unstable to a distortion that this supercell can't hold."]}, "run_times": {"this_property": ["Our DFT code, r²SCAN single point (4 atoms, 196 k-points): 4 s on 4 vCPUs (AMD EPYC).", "Our DFT code, HSE06 single point with band energies, 2 runs (4 atoms, 196 k-points): 15 s (bands at 1 k-point) and 17 s (bands at 3 k-points) on 16 vCPUs (AMD EPYC).", "Our DFT code, r²SCAN single point with band energies (4 atoms, 320 k-points, bands at 4 k-points): 4 s on 4 vCPUs (AMD EPYC).", "Our DFT code, r²SCAN DFPT Γ-point phonons, permittivity and Born charges with their ground state (4 atoms, 256 k-points, further k-points of its own for the field's response): 19 s on 4 vCPUs (AMD EPYC).", "pydefect, finite-size charge corrections, 13 runs: 2 to 3 s each on 4 vCPUs (AMD EPYC), summing to 37 s.", "Its runs, timed or not, include those on the perfect crystal, and the semilocal search for the defect's structures."]}}